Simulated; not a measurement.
{"formula": "K2Mg2Si2O7", "space_group": "P-31m", "property": "surface energy and band edges", "of": {"face": "(0 0 0 1)", "termination": "half a plane of K2O, with Si at 1.70 Å beneath it as cut"}, "method": {"name": "r²SCAN on a slab, with HSE06 for the band edges that are marked so", "program": "dft", "known_error": "In our tests on ten faces, ionisation energies were on average 0.4 eV off in HSE06 and 0.8 in r²SCAN, and up to 1.1 and 1.7 too low (MgO), and seven faces' affinities 0.3 and 0.4 eV off on average, and up to 0.9 and 1.2; the surface energy is untested."}, "notes": ["The band edges are the crystal's own, and leave out the face's states in the gap.", "The cut leaves half of one plane on each side, and a face that ends in a whole plane can have very different values.", "The cut breaks 40.3 K–O (2.74 to 2.93 Å) and 4.5 Si–O (1.70 Å) bonds per nm², for the two new faces together.", "The slab is bare and stoichiometric. A learned potential (PET-OMat) chose its cut and starting positions, from which r²SCAN relaxed it, with its middle held. A reconstruction may have been missed.", "The remaining notes are on the crystal's structure and ground state.", "The gap in r²SCAN is typically 20 to 30% too narrow, by our tests."], "caution": "Some of these results are doubtful; see the notes after them.", "structure": {"cell": {"a": 5.08, "c": 6.591}, "sites": [["K", "2c", "1/3", "2/3", 0], ["Mg", "2d", "1/3", "2/3", 0.5], ["Si", "2e", 0, 0, 0.2574], ["O", "1a", 0, 0, 0], ["O", "6k", 0.3106, 0, 0.319]], "relaxed_in": "r²SCAN", "starting_structure": "a calculated one from the Materials Project", "slab": {"atoms": 78, "thickness_A": 19.8, "surface_cell": {"a": 5.08, "b": 8.8, "gamma": 90.0}}}, "values": {"surface_energy_J_per_m2": 1.12, "ionisation_energy_eV": 4.76, "electron_affinity_eV": -1.29, "ionisation_energy_hse06_eV": 5.54, "electron_affinity_hse06_eV": -1.52, "filled_surface_states_above_valence_top_eV": 1.31, "tensile_surface_stress_averaged_over_directions_N_per_m": 0.4, "outer_atoms_move_out_from_slab_middle_A": {"K": -0.04, "O": 0.0}}, "ground_state": {"method": "r²SCAN", "program": "dft", "energy_above_hull_meV_per_atom": 12, "magnetic_order": "none"}, "notes_on_the_results": {"notes": ["The slab's lowest empty level lies 1.8 eV below the crystal's conduction band. It isn't counted as a state of the face, since it is bound by under 0.7 eV, if at all, and so probably spreads into the vacuum.", "The face's states suggest that broken Si–O bonds are left dangling, and a face that rebonds can have a far lower energy and other band edges.", "The gap is wider than any in our tests, so the band edges may be off by more than in those."]}, "run_times": {"this_property": ["The learned potential PET-OMat, first guess at the structure, which DFT may not use (13 atoms): 23 s on 4 vCPUs (AMD EPYC).", "The learned potential PET-OMat, screening and relaxations of candidate slabs, 3 runs (at most 128 atoms): from 2.1 min (1 face) to 11 min (13 faces) on 16 vCPUs (AMD EPYC), summing to 16 min.", "r²SCAN relaxation in a fixed cell, 2 runs (39 atoms, cell with vacuum, 5 steps): 36 s (12 k-points) and 53 s (8 k-points) on 4 vCPUs (Intel Xeon).", "r²SCAN relaxation in a fixed cell, 4 runs (cell with vacuum): from 23 s (65 atoms, 12 k-points, 5 steps) to 32 s (78 atoms, 8 k-points, 5 steps) on 16 vCPUs, summing to 1.8 min.", "r²SCAN single point, 6 runs: from 5 s (13 atoms, 84 k-points) to 2.1 min (39 atoms, 16 k-points, cell with vacuum) on 4 vCPUs, summing to 3.8 min.", "r²SCAN single point, 5 runs (cell with vacuum): from 12 s (52 atoms, 6 k-points) to 21 s (78 atoms, 12 k-points) on 16 vCPUs (AMD EPYC), summing to 86 s.", "r²SCAN single point with band energies, 3 runs (bands at 29 k-points, cell with vacuum): from 35 s (65 atoms, 16 k-points) to 51 s (78 atoms, 12 k-points) on 16 vCPUs (AMD EPYC), summing to 2.2 min.", "r²SCAN single point with band energies, 2 runs (13 atoms, bands at 1 k-point): 6 s (48 k-points) and 7 s (4×4×4 k-mesh) on 4 vCPUs (AMD EPYC).", "HSE06 single point with band energies (13 atoms, 48 k-points, bands at 3 k-points): 9 s on 16 vCPUs (AMD EPYC).", "HSE06 single point, 2 runs (6 k-points, cell with vacuum): 22 s (39 atoms) and 43 s (52 atoms) on 16 vCPUs.", "Together these used 6.3 vCPU-hours.", "These runs were for 3 cuts of its faces together."]}}